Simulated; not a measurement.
{"formula": "Sr2YTaO6", "space_group": "P2_1/c", "property": "point defect", "of": {"defect": "Y on Sr's site"}, "method": {"name": "r²SCAN supercell at one k-point, searched from several starting structures in PBEsol, corrected for its size, and set against HSE06's band edges", "program": "VASP 6.6.1, with our DFT code for the band edges and the permittivity, and pydefect 0.10.1 for the correction", "known_error": "This sort of defect wasn't checked systematically, but donors' levels deeper than 0.1 eV were 0.4 eV from measured ones on average, and anion vacancies' 0.6 eV; formation energies were 0.5 eV off for Schottky and Frenkel pairs, nearly all in halides, and a like calculation of neutral oxygen vacancies was 0.8 eV off."}, "notes": ["Charges from +1 to −1 were calculated, in a supercell of 80 atoms whose images lie 11.6 Å apart. There, at one mean-value k-point, away from Γ, VASP relaxed ten defect structures with PBEsol, and then, with r²SCAN, the best at each charge that the defect held. A relaxation stops, often at its first step in the second functional, once it is predicted to gain under 4 meV more in the first or 8 meV in the second, and that gain is counted. One that runs out of steps may have up to 50 meV left. The size correction (after Kumagai and Oba) uses a static permittivity of 24 to 29 by axis.", "The remaining notes are on the crystal's structure and ground state.", "In a wide-gap oxide of Ti, V, Nb, Ta, Mo or W, the gap in r²SCAN is typically 0 to 15% below the measured edge of absorption, by our tests."], "caution": "Some of these results are doubtful; see the notes after them.", "structure": {"cell": {"a": 5.808, "b": 5.883, "c": 10.069, "beta": 125.03}, "sites": [["Sr", "4e", 0.258, 0.0362, 0.7497], ["Y", "2a", 0, 0, 0], ["Ta", "2d", 0.5, 0, 0.5], ["O", "4e", 0.1848, 0.0237, 0.2655], ["O", "4e", 0.2678, 0.6973, 0.041], ["O", "4e", 0.3502, 0.226, 0.0447]], "relaxed_in": "r²SCAN", "starting_structure": "a measured one from the Crystallography Open Database"}, "values": {"host_band_gap_eV": 5.47, "stable_charges": [1, 0], "further_charges_may_be_stable": true, "transition_levels": [{"charges": "+1/0", "above_valence_band_eV": 4.94, "below_conduction_band_eV": 0.54, "kind": "electron localised at the defect"}], "formation_energy_with_fermi_level_at_valence_band_top_eV": {"+1": -3.61, "0": 1.32}, "formation_energy_with_fermi_level_in_mid_gap_eV": -0.88, "growth_for_these_energies": {"favours_the_defect": "most", "chemical_potentials_from_elements_at_0_K_eV": {"Y": -2.58, "Sr": -1.86}, "in_equilibrium_with": ["elemental Ta", "solid Y₂O₃ from the Materials Project", "solid Y₃TaO₇ from the Materials Project"]}, "opposite_growth": {"chemical_potentials_from_elements_at_0_K_eV": {"Y": -8.42, "Sr": -4.85}, "in_equilibrium_with": ["O₂ gas at 1000 K and 1 bar", "solid Sr₆Ta₂O₁₁ (structure by analogy)"], "adds_to_formation_energy_eV": 2.85}, "unpaired_electrons": {"+1": 0, "0": 1}, "capture_of_a_carrier": {"charge_before": 0, "captures": "hole", "zero_phonon_line_eV": 4.94, "relaxation_energy_eV": 0.98, "mean_phonon_energy_meV": 77, "huang_rhys_factor": 12.7, "classical_barrier_to_nonradiative_capture_eV": 3.97, "emission_peak_if_radiative_eV": 3.95, "emission_width_at_300_K_eV": 0.68}}, "ground_state": {"method": "r²SCAN", "program": "our DFT code", "energy_above_hull_meV_per_atom": 0, "magnetic_order": "none"}, "notes_on_the_results": {"notes": ["Aligned by the mean electrostatic potential, HSE06's valence-band top lies 0.76 eV below r²SCAN's, and its conduction-band bottom 0.29 eV above r²SCAN's, whose gap is 4.42 eV with the supercell's settings. These values leave out spin–orbit coupling, which narrows the ground state's gap by 0.05 eV. Unless it is said below, a deep level stays put while those edges move, so its depth changes by that edge's shift.", "At the level (+1/0) the electron is localised on a single Ta (one with 6 O neighbours). Its energy is taken from the orbital that it fills, in the distorted cell with that orbital empty, since r²SCAN would spread it out, and moves with the conduction-band bottom from r²SCAN to HSE06. It isn't known whether the defect can turn negative, since no starting structure put a second electron into the first one's distortion.", "At a charge of +1, it has 8 O at 2.33 to 2.92 Å, where Sr had 8 O at 2.51 to 2.92 Å. At a charge of 0 the defect has the localised electron. 71% of its orbital is on one Ta. The Ta's 6 bonds to O, of 1.98 to 2.05 Å, lengthen by between 0.02 and 0.09 Å.", "At a charge of 0 the defect can capture a hole from the valence-band top, which frees 4.94 eV. The atoms then move, by 1.9 amu^½ Å in mass-weighted distance, and give 0.98 eV to phonons, so the emission peaks at 3.95 eV. Of that relaxation, 0.38 eV is the correction for the cell's size, mostly for the ions' polarisation beyond it. The motion and its forces are only those within the cell. By the forces that set off that motion, the phonons' mean energy is 77 meV, and so the Huang–Rhys factor is 13. That makes the band 0.65 eV wide at half its height in the cold, and 0.68 eV at 300 K. The two states' parabolas cross 4.0 eV up, which is the classical barrier to capture without light. Any error in HSE06's gap passes into these energies. Stiff modes rule the phonons' mean energy, so the Huang–Rhys factor is a lower bound. The hole is taken from its band's edge, though by this method it first traps itself in this crystal, by 0.72 eV, which would lower the zero-phonon line by as much. In our tests in GaN, this method's emission peaks were 0.15 to 0.9 eV too low.", "At a charge of −1 the extra electrons spread widely from each of the search's usual starting structures that settled in PBEsol, whose conduction band lies too low. So four distorted starting structures were relaxed again at a k-point where that band lies 0.19 eV higher. None gave a settled structure with those electrons localised in the gap. A DX centre isn't ruled out.", "By this method an electron also traps itself in the perfect crystal, by 0.22 eV, so no more than the rest of its depth binds it to the defect.", "O₂ is taken as no richer than at 1000 K and 1 bar, and all else is at 0 K. With the Fermi level less than 3.61 eV above the valence-band top its energy is below zero, so it would form until it had pushed the Fermi level back.", "Only the nearest neighbours are listed, so longer bonds may be left out. Where Y has a partly filled d shell, its levels are less sure, since r²SCAN misplaces such a shell. In such a compound of Ta, HSE06's gap may be too wide as well as too narrow, and the levels' depths err with it. The edges' error also passes into the formation energies of charged states, and of those with a shallow or localised carrier."]}, "run_times": {"this_property": ["Our DFT code, r²SCAN single point (20 atoms, 36 k-points): 21 s on 4 vCPUs (Intel Xeon).", "Our DFT code, HSE06 single point with band energies (20 atoms, 24 k-points, bands at 4 k-points): 85 s on 16 vCPUs (AMD EPYC).", "Our DFT code, r²SCAN single point with band energies (20 atoms, 64 k-points, bands at 4 k-points): 37 s on 4 vCPUs (Intel Xeon).", "Our DFT code, r²SCAN DFPT Γ-point phonons, permittivity and Born charges with their ground state (20 atoms, 36 k-points, further k-points of its own for the field's response): 33 s on 16 vCPUs (AMD EPYC).", "pydefect, finite-size charge corrections, 15 runs: 2 s each on 4 vCPUs (AMD EPYC), summing to 30 s.", "Its runs, timed or not, include those on the perfect crystal, and any on an element, but not those behind its hull of competing phases."]}}